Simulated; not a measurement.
{"property": "binding energies and charge levels of a defect pair", "host": "rock-salt MgO", "formula": "MgO", "space_group": "Fm-3m", "defect": "Ga on a site of Mg next to N on a site of O", "symbol": "Ga_Mg–N_O", "method": "The defects' values and the gaps are calculated by DFT, and not measured. The main ones are the hybrid HSE06's, with PBE0's and r²SCAN's beside them where those were obtained. The program is the DFT code, a plane-wave PAW code, at 420 eV, with one mean-value k-point in each supercell. In every functional the cell is held at r²SCAN's lattice, and the host's sites and the distances between them are r²SCAN's. At each charge r²SCAN relaxed many starts in the small cell (sites, bonds made or broken, spins and random moves), and the best of those in the main cell. HSE06 then relaxed the best few at the charges that might be stable, with further starts where a carrier might settle on one atom. PBE0, whose gap is wider, relaxed HSE06's lowest states again. Charged cells have Kumagai and Oba's correction (Phys. Rev. B 89, 195205), by our own code, with the static permittivity. Band edges are the perfect crystal's in the same functional, a hybrid's from a coarse mesh plus r²SCAN's change to a fine one, and they aren't shifted to the measured gap. As a check of the size, r²SCAN's lowest structures were relaxed again in the large cell. There is no spin–orbit coupling, dispersion term or vibrational energy. Each run's spin is collinear and fixed. Open shells with no net spin were tried only on dangling bonds in a covalent crystal, or where some moments had turned over by themselves. Holes on separate anions were mostly tried only with parallel spins, so their net spin is undecided.", "known_error": "Against 60 measured levels of pairs, most of them in Si and none a deep one in an oxide, this method's HSE06 missed by 0.09 eV on average and by at most 0.42, so close levels or spins may be in the wrong order, and 14 of the 60 came out metastable or at or beyond a band's edge. Against 18 measured binding energies HSE06 missed by 0.21 eV on average and by at most 0.74, nearly always binding too strongly. Other functionals' values weren't checked against measurements. Levels in wide-gap oxides and nitrides are probably less sure, since they move with the share of exact exchange. The large cell moved about 95% of r²SCAN's levels and bindings by 0.09 eV or less, though it tends to move a layered host's further. Searching 61 defects again, with three times the random moves, found a lower state in HSE06 for 5 of them, by 0.2 to 0.5 eV, and at 7 of 183 stable charges.", "definitions": "The two parts are nearest neighbours of their kinds of site, and an interstitial lies beside its partner or on an atom beside it. A binding energy is the separate parts' energy less the pair's, so it's positive where they attract. At a fixed charge the parts share it in the cheapest way that their counted states allow, which may leave a hole (h⁺) or an electron (e⁻) to the crystal. At a given Fermi level each has its own stable charge, and electrons come and go at that level. A neutral defect is the lowest of its neutral state and its charged ones with their carriers given to the crystal, at the band's edge or self-trapped. Each charge has the lowest sites, shape and spin that were found for it, so a level may join states on unlike sites. Levels are thermodynamic. Stable charges, structures and unlabelled values are HSE06's. A level at or just beyond an edge is of a localised state, and may lie inside the real gap, above all where HSE06's is too narrow. Another functional's values are for the same charges, from its own valence band, and may lie outside its own gap. They're left out where no such state was obtained in it, or its lowest isn't counted. A state isn't counted if a carrier has over 30% of its weight spread on the far half of the atoms, so shallow, hydrogen-like levels are missing, and such a donor or acceptor shows as charged across the gap. Nor is one in which the host breaks down at an extreme charge, by joining its anions with more holes than the parts bring or by further atoms leaving their sites, though most that have a milder charge's shape do count, as do most pairs with v_O at +2. Such states weren't searched in full. A state's energy is its cell's less the perfect cell's, with its electrons exchanged at the valence band's top and no reservoir for its atoms. Its nearest atoms are in Å from its middle. An atom's moment is the spin in its share of the cell, which can be a neighbour's dangling bond's. A small v is a vacancy.", "notes_with_values_in_HSE06_unless_they_name_another_method": ["Some of these results are doubtful; see the notes after them."], "band_gap_eV": {"HSE06": 6.54, "PBE0": 7.28, "r2SCAN": 5.68}, "binding_energies": {"at_fixed_charge": [{"reaction": "Ga_Mg(+1) + N_O(+3) → Ga_Mg–N_O(+4)", "binding_eV": {"HSE06": -0.75, "PBE0": -0.75, "r2SCAN": -0.78, "r2SCAN_in_the_large_cell": -0.75}}, {"reaction": "Ga_Mg(+1) + N_O(+1) → Ga_Mg–N_O(+2)", "binding_eV": {"HSE06": -0.37, "PBE0": -0.37, "r2SCAN": -0.31, "r2SCAN_in_the_large_cell": -0.31}}, {"reaction": "Ga_Mg(+1) + N_O(0) → Ga_Mg–N_O(+1)", "binding_eV": {"HSE06": 0.32, "PBE0": 0.32, "r2SCAN": 0.35, "r2SCAN_in_the_large_cell": 0.34}}, {"reaction": "Ga_Mg(+1) + N_O(-1) → Ga_Mg–N_O(0)", "binding_eV": {"HSE06": 1.18, "PBE0": 1.19, "r2SCAN": 1.21, "r2SCAN_in_the_large_cell": 1.2}}, {"reaction": "Ga_Mg(-1) + N_O(-1) → Ga_Mg–N_O(-2)", "binding_eV": {"HSE06": -0.12, "PBE0": -0.12, "r2SCAN": -0.11, "r2SCAN_in_the_large_cell": -0.1}}], "by_fermi_level_in_HSE06": [{"fermi_level": "the valence band's top", "reaction": "Ga_Mg(+1) + N_O(+4) + e⁻ → Ga_Mg–N_O(+4)", "binding_eV": {"HSE06": -0.96}}, {"fermi_level": "mid-gap", "reaction": "Ga_Mg(+1) + N_O(-1) → Ga_Mg–N_O(0)", "binding_eV": {"HSE06": 1.18}}, {"fermi_level": "the conduction band's bottom", "reaction": "Ga_Mg(-1) + N_O(-1) → Ga_Mg–N_O(-2)", "binding_eV": {"HSE06": -0.12}}], "between_neutral_defects_in_HSE06": {"binding_eV": {"HSE06": 4.65}, "with_their_carriers_in_the_crystal": []}, "further_apart_in_r2SCAN": {"charge": 0, "about": "Some pairings beyond nearest neighbours, on the nearest pair's kinds of site, each relaxed once at its spin, with no search. A negative energy means that it's bound more strongly.", "pairings": [{"sites_apart_Å": 3.64, "energy_above_the_nearest_pair_eV": {"r2SCAN": 0.83}}, {"sites_apart_Å": 4.7, "energy_above_the_nearest_pair_eV": {"r2SCAN": 0.82}}]}}, "stable_charges_in_HSE06": [4, 2, 1, 0, -2], "charge_transition_levels": [{"transition": "(+4/+2)", "above_valence_band_eV": {"HSE06": 0.1, "PBE0": 0.47, "r2SCAN": -1.03, "r2SCAN_in_the_large_cell": -0.98}, "below_conduction_band_in_HSE06_eV": 6.44}, {"transition": "(+2/+1)", "above_valence_band_eV": {"HSE06": 0.38, "PBE0": 0.75, "r2SCAN": -0.24, "r2SCAN_in_the_large_cell": -0.22}, "below_conduction_band_in_HSE06_eV": 6.16}, {"transition": "(+1/0)", "above_valence_band_eV": {"HSE06": 1.58, "PBE0": 1.97, "r2SCAN": 0.9, "r2SCAN_in_the_large_cell": 0.9}, "below_conduction_band_in_HSE06_eV": 4.96}, {"transition": "(0/-2)", "above_valence_band_eV": {"HSE06": 6.33, "PBE0": 6.72, "r2SCAN": 5.57, "r2SCAN_in_the_large_cell": 5.55}, "below_conduction_band_in_HSE06_eV": 0.21}], "levels_of_metastable_charges_between": [{"transition": "(+4/+3)", "above_valence_band_eV": {"HSE06": 0.46, "r2SCAN": -0.58}, "below_conduction_band_in_HSE06_eV": 6.08}, {"transition": "(0/-1)", "above_valence_band_eV": {"HSE06": 6.37, "r2SCAN": 5.56}, "below_conduction_band_in_HSE06_eV": 0.17}, {"transition": "(-1/-2)", "above_valence_band_eV": {"HSE06": 6.29, "r2SCAN": 5.58}, "below_conduction_band_in_HSE06_eV": 0.25}], "parts_alone": {"Ga_Mg": {"stable_charges_in_HSE06": [1, -1], "charge_transition_levels": [{"transition": "(+1/-1)", "above_valence_band_eV": {"HSE06": 5.68, "PBE0": 6.07, "r2SCAN": 4.91, "r2SCAN_in_the_large_cell": 4.9}, "below_conduction_band_in_HSE06_eV": 0.86}], "levels_of_metastable_charges_between": [{"transition": "(+1/0)", "above_valence_band_eV": {"HSE06": 5.91, "PBE0": 6.3, "r2SCAN": 5.1, "r2SCAN_in_the_large_cell": 5.1}, "below_conduction_band_in_HSE06_eV": 0.63}, {"transition": "(0/-1)", "above_valence_band_eV": {"HSE06": 5.45, "PBE0": 5.83, "r2SCAN": 4.72, "r2SCAN_in_the_large_cell": 4.69}, "below_conduction_band_in_HSE06_eV": 1.09}]}, "N_O": {"stable_charges_in_HSE06": [4, 3, 1, 0, -1], "charge_transition_levels": [{"transition": "(+4/+3)", "above_valence_band_eV": {"HSE06": 0.21, "PBE0": 0.58, "r2SCAN": -0.62, "r2SCAN_in_the_large_cell": -0.57}, "below_conduction_band_in_HSE06_eV": 6.33}, {"transition": "(+3/+1)", "above_valence_band_eV": {"HSE06": 0.29, "PBE0": 0.66, "r2SCAN": -0.79, "r2SCAN_in_the_large_cell": -0.75}, "below_conduction_band_in_HSE06_eV": 6.25}, {"transition": "(+1/0)", "above_valence_band_eV": {"HSE06": 1.07, "PBE0": 1.45, "r2SCAN": 0.42, "r2SCAN_in_the_large_cell": 0.43}, "below_conduction_band_in_HSE06_eV": 5.47}, {"transition": "(0/-1)", "above_valence_band_eV": {"HSE06": 2.45, "PBE0": 2.84, "r2SCAN": 1.77, "r2SCAN_in_the_large_cell": 1.76}, "below_conduction_band_in_HSE06_eV": 4.1}], "levels_of_metastable_charges_between": [{"transition": "(+3/+2)", "above_valence_band_eV": {"HSE06": 0.45, "PBE0": 0.82, "r2SCAN": -0.57, "r2SCAN_in_the_large_cell": -0.53}, "below_conduction_band_in_HSE06_eV": 6.09}, {"transition": "(+2/+1)", "above_valence_band_eV": {"HSE06": 0.12, "PBE0": 0.5, "r2SCAN": -1.01, "r2SCAN_in_the_large_cell": -0.98}, "below_conduction_band_in_HSE06_eV": 6.42}]}}, "states": [{"method": "HSE06", "charge": 6, "stable_for_fermi_levels_eV": null, "net_spin_μB": 0, "structure": "One Ga lies on a 6-fold site of Mg, with 5 O at 1.87 to 1.99 Å. One N lies between the sites, with 3 O at 1.41 Å and 4 Mg at 2.19 to 2.29 Å. A 6-fold site of O is empty, 2.34 Å from the Ga and 1.72 Å from the N. Those two atoms are 3.64 Å apart.", "energy_eV": {"HSE06": -1673.239}, "of_which_Kumagai_Oba_correction_eV": 6.528}, {"method": "HSE06", "charge": 5, "stable_for_fermi_levels_eV": null, "net_spin_μB": 1, "structure": "One Ga lies on a 6-fold site of Mg, with 5 O at 1.88 to 2.01 Å. One N lies between the sites, with 2 O at 1.35 to 1.36 Å and 4 Mg at 1.96 to 2.42 Å. A 6-fold site of O is empty, 2.34 Å from the Ga and 1.60 Å from the N. Those two atoms are 3.38 Å apart. Its largest moments, in μB, are 0.55 on N, 0.17 on O and 0.16 on O.", "energy_eV": {"HSE06": -1673.815}, "of_which_Kumagai_Oba_correction_eV": 4.584}, {"method": "HSE06", "charge": 4, "stable_for_fermi_levels_eV": [0.0, 0.1], "net_spin_μB": 0, "structure": "One N lies between the sites, with 2 O at 1.46 to 1.47 Å, 1 Ga at 1.84 Å and 3 Mg at 2.29 to 2.44 Å. One Ga lies 0.72 Å from a 6-fold site of Mg, with 3 O at 1.82 Å and 1 N at 1.84 Å. A 6-fold site of O is empty, 1.64 Å from the N and 2.56 Å from the Ga. Those two atoms are 1.84 Å apart.", "energy_eV": {"HSE06": -1674.189}, "of_which_Kumagai_Oba_correction_eV": 3.029, "nearest_atoms": ["N -0.10 0.55 -0.55", "Ga -1.19 -0.50 0.49", "O -0.67 1.84 -0.15", "O -0.67 0.16 -1.84", "O -0.81 -2.23 0.09", "O -0.81 -0.09 2.22", "O -2.92 -0.09 0.09", "Mg 1.38 0.01 -2.21", "Mg 1.38 2.22 -0.01", "Mg 1.32 -0.06 2.36", "Mg 3.59 -0.06 0.06", "Mg 1.32 -2.36 0.06", "Mg -0.81 2.21 -2.20", "Mg -0.80 -2.32 2.32", "O 1.32 2.10 -2.10", "Mg -3.05 -0.05 2.30", "Mg -3.06 -2.30 0.04", "O 1.25 1.96 2.06", "O 1.25 -2.06 -1.96", "O -2.88 -2.13 2.13", "O 1.25 -2.10 2.10", "O 3.33 -0.06 2.11", "O 3.34 -2.11 0.06", "O 3.36 -0.04 -1.99", "O 3.37 2.00 0.05"], "next_state_found": {"method": "HSE06", "higher_by_eV": {"HSE06": 0.32}, "net_spin_μB": 0, "structure": "One N lies between the sites, with 2 O at 1.49 Å and 4 Mg at 1.88 to 2.48 Å. One Ga lies on a 6-fold site of Mg, with 5 O at 1.89 to 2.01 Å. A 6-fold site of O is empty, 1.43 Å from the N and 2.32 Å from the Ga. Those two atoms are 3.20 Å apart."}}, {"method": "HSE06", "charge": 3, "stable_for_fermi_levels_eV": null, "net_spin_μB": 1, "structure": "One Ga lies on a 6-fold site of Mg, with 5 O at 1.92 to 2.01 Å and 1 N at 2.34 Å. One N lies 0.73 Å from a 6-fold site of O, with 1 O at 1.44 Å and 3 Mg at 1.99 to 2.36 Å. Those two atoms are 2.34 Å apart. Of the host's other atoms, these have drawn apart: Mg–O from 2.10 to 2.88 Å and O–Mg from 2.10 to 2.89 Å. Its largest moments, in μB, are 0.68 on N and 0.13 on O.", "energy_eV": {"HSE06": -1673.729}, "of_which_Kumagai_Oba_correction_eV": 1.637}, {"method": "HSE06", "charge": 2, "stable_for_fermi_levels_eV": [0.1, 0.38], "net_spin_μB": 2, "structure": "One N lies on a 6-fold site of O, with 1 Ga at 2.07 Å, 5 Mg at 2.26 to 2.29 Å and 4 O at 2.83 to 2.84 Å. One Ga lies on a 6-fold site of Mg, with 5 O at 1.96 to 2.03 Å and 1 N at 2.07 Å. Those two atoms are 2.07 Å apart. Its largest moments, in μB, are 1.50 on N.", "energy_eV": {"HSE06": -1673.995}, "of_which_Kumagai_Oba_correction_eV": 0.791, "nearest_atoms": ["N 0.00 1.03 0.00", "Ga 0.00 -1.03 0.00", "O 0.00 -2.99 0.00", "O 0.00 -0.95 -2.03", "O 2.03 -0.95 0.00", "O -2.03 -0.95 0.00", "O 0.00 -0.95 2.03", "Mg 0.00 1.17 2.25", "Mg -2.25 1.17 0.00", "Mg 2.25 1.17 0.00", "Mg 0.00 1.17 -2.25", "Mg 0.00 3.32 0.00", "O -2.07 1.14 2.07", "O -2.06 1.14 -2.06", "O 2.07 1.14 2.07", "O 2.07 1.14 -2.06"]}, {"method": "HSE06", "charge": 1, "stable_for_fermi_levels_eV": [0.38, 1.58], "net_spin_μB": 1, "structure": "One N lies on a 6-fold site of O, with 1 Ga at 1.99 Å and 5 Mg at 2.17 to 2.22 Å. One Ga lies on a 6-fold site of Mg, with 1 N at 1.99 Å and 5 O at 2.02 to 2.06 Å. Those two atoms are 1.99 Å apart. Its largest moments, in μB, are 0.78 on N.", "energy_eV": {"HSE06": -1673.616}, "of_which_Kumagai_Oba_correction_eV": 0.216, "nearest_atoms": ["N 1.00 0.00 0.00", "Ga -1.00 0.00 0.00", "O -3.01 0.00 0.00", "O -1.02 0.01 -2.06", "O -1.02 -2.06 0.01", "O -1.02 0.00 2.06", "O -1.02 2.06 0.00", "Mg 1.11 -0.04 2.17", "Mg 1.11 -2.17 0.04", "Mg 1.11 2.17 -0.04", "Mg 1.11 0.04 -2.17", "Mg 3.22 0.00 0.00", "O 1.09 -2.07 -2.07", "O 1.09 2.07 2.07"]}, {"method": "HSE06", "charge": 0, "stable_for_fermi_levels_eV": [1.58, 6.33], "net_spin_μB": 0, "structure": "One N lies on a 6-fold site of O, with 1 Ga at 1.91 Å and 5 Mg at 2.09 to 2.13 Å. One Ga lies on a 6-fold site of Mg, with 1 N at 1.91 Å and 5 O at 2.09 to 2.11 Å. Those two atoms are 1.91 Å apart.", "energy_eV": {"HSE06": -1672.032}, "of_which_Kumagai_Oba_correction_eV": 0, "nearest_atoms": ["N 0.00 -0.96 0.00", "Ga 0.00 0.96 0.00", "O 0.00 1.10 -2.08", "Mg -2.09 -1.05 0.00", "Mg 0.00 -1.05 2.09", "Mg 0.00 -1.05 -2.09", "Mg 2.09 -1.05 0.00", "O -2.09 1.09 0.00", "O 2.09 1.10 0.00", "O 0.00 1.10 2.09", "O 0.00 3.06 0.00", "Mg 0.00 -3.09 0.00"]}, {"method": "HSE06", "charge": -1, "stable_for_fermi_levels_eV": null, "net_spin_μB": 1, "structure": "One N lies on a 6-fold site of O, with 1 Ga at 1.90 Å and 5 Mg at 2.08 to 2.10 Å. One Ga lies on a 6-fold site of Mg, with 1 N at 1.90 Å, 5 O at 2.23 to 2.51 Å and 4 Mg at 2.85 Å. Those two atoms are 1.90 Å apart. Its largest moments, in μB, are 0.42 on Ga and 0.12 on O.", "energy_eV": {"HSE06": -1665.662}, "of_which_Kumagai_Oba_correction_eV": 0.134}, {"method": "HSE06", "charge": -2, "stable_for_fermi_levels_eV": [6.33, 6.54], "net_spin_μB": 0, "structure": "One N lies on a 6-fold site of O, with 1 Ga at 1.96 Å and 5 Mg at 2.06 to 2.10 Å. One Ga lies on a 6-fold site of Mg, with 1 N at 1.96 Å, 5 O at 2.33 to 2.63 Å and 6 Mg at 2.87 to 2.96 Å. Those two atoms are 1.96 Å apart.", "energy_eV": {"HSE06": -1659.368}, "of_which_Kumagai_Oba_correction_eV": 0.616, "nearest_atoms": ["N 0.00 -0.98 0.00", "Ga 0.00 0.98 0.00", "Mg 0.00 -3.04 0.00", "Mg 0.00 -0.97 -2.10", "Mg 0.00 -0.97 2.10", "Mg -2.10 -0.97 0.00", "Mg 2.10 -0.97 0.00", "O -2.33 1.09 0.00", "O 0.00 1.09 -2.33", "O 0.00 1.09 2.33", "O 2.33 1.09 0.00", "O 0.00 3.61 0.00"]}], "search": {"charges_tried": [-4, -3, -2, -1, 0, 1, 2, 3, 4, 5, 6], "r2SCAN_relaxations_in_the_small_cell": 494, "r2SCAN_relaxations_in_the_main_cell": 39, "HSE06_relaxations": 20}, "host_crystal": {"lattice": "relaxed in r²SCAN", "primitive_cell_Å": ["2.1022 -2.1022 0.0000", "-2.1022 0.0000 -2.1022", "2.1022 2.1022 0.0000"], "atoms_Å": ["Mg 0.0000 0.0000 0.0000", "O 2.1022 0.0000 0.0000"], "static_permittivity_in_r2SCAN_xx_yy_zz": [9.8, 9.8, 9.8], "supercells": {"small": {"atoms": 78, "nearest_image_Å": 9.9}, "main": {"atoms": 160, "nearest_image_Å": 12.6, "matrix": [[1, 4, 5], [-1, -2, 3], [3, -2, -1]], "k_point": [0.23, -0.23, -0.25]}, "large": {"atoms": 350, "nearest_image_Å": 16}}}, "notes_on_the_results": {"notes_with_values_in_HSE06_unless_they_name_another_method": ["Ga_Mg–N_O(+4) has a charge correction of 3.0 eV, so its energy is less sure.", "N_O(+4) has a charge correction of 2.9 eV, so its energy is less sure."]}, "run_times": ["search of many r²SCAN relaxations, four at a time, in the small cell, 14 runs (78 atoms): 530 to 1,598 s each on 16 vCPUs (AMD EPYC, Intel Xeon).", "r²SCAN relaxation, in the main cell, 42 runs: 43 to 241 s each on 8 vCPUs (AMD EPYC, Intel Xeon).", "HSE06 band edges, in the primitive cell (2 atoms): 10 s on 32 vCPUs (AMD EPYC).", "r²SCAN band edges, in the primitive cell, 2 runs (2 atoms): 6 to 21 s each on 32 vCPUs (AMD EPYC).", "HSE06 relaxation, in the main cell, 21 runs: 5 to 20 s each on one H100.", "r²SCAN relaxation, in the large cell, 6 runs: 5 to 10 s each on one H100.", "PBE0 relaxation, in the main cell, 6 runs: 5 to 9 s each on one H100.", "PBE0 band edges, in the primitive cell (2 atoms): 7 s on 32 vCPUs (AMD EPYC)."]}